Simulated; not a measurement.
{"formula": "MgAuZn4", "space_group": "Cmcm", "property": "plasma frequency and Fermi velocity", "method": {"name": "r²SCAN", "program": "The DFT code and BoltzTraP2 26.3.1", "known_error": "In our tests on 28 metals, its plasma frequencies missed the measured ones by 13% in the median and were mostly too high, most of all in the magnets Fe and FeSn, at 1.7 and 2.6 times the measured."}, "notes": ["BoltzTraP2 interpolated the bands from 3375 irreducible k-points. The sums over the Fermi surface are at 300 K, without spin–orbit coupling. The plasma frequency is Drude's, unscreened. All electrons are taken to have one mean free path λ, which isn't calculated. Correlations that make electrons heavier are left out."], "structure": {"cell": {"a": 3.097, "b": 15.333, "c": 8.173}, "sites": [["Mg", "4c", 0, 0.3975, 0.25], ["Au", "4c", 0, 0.7489, 0.25], ["Zn", "4a", 0, 0, 0], ["Zn", "4c", 0, 0.574, 0.25], ["Zn", "8f", 0, 0.1682, 0.0307]], "relaxed_in": "r²SCAN", "starting_structure": "a calculated one from the Alexandria database"}, "values": {"plasma_frequency_eV": 6.97, "rms_fermi_velocity_1e5_m_per_s": 10.0, "resistivity_times_mean_free_path_1e-16_ohm_m2": 10.8, "lowest_plasma_frequency_eV": 6.5, "highest_plasma_frequency_eV": 7.72, "resistivity_times_mean_free_path_along_best_axis_1e-16_ohm_m2": 8.86, "resistivity_times_mean_free_path_along_worst_axis_1e-16_ohm_m2": 12.9}, "ground_state": {"method": "r²SCAN", "program": "dft", "energy_above_hull_meV_per_atom": 68, "magnetic_order": "none"}, "notes_on_the_results": {"notes": ["The plasma frequency is 7.72 eV along c, 6.62 along a and 6.50 along b, with a root mean square of 6.97. On their own k-mesh, these sums have 0.30 states per eV and atom at the Fermi level.", "The resistivity times λ is 8.86 × 10⁻¹⁶ Ω m² along c, 11.4 along a and 12.9 along b, with a harmonic mean of 10.8."]}, "run_times": {"this_property": ["r²SCAN single point with band energies, 11 runs (12 atoms, 240 k-points): from 6 s (bands at 80 k-points) to 74 s (bands at 320 k-points) on 16 vCPUs, summing to 6.6 min.", "BoltzTraP2, band interpolation and Boltzmann transport, 4 runs (12 atoms, 7 bands): from 12 s (80 irreducible k-points) to 18 s (1,194 irreducible k-points) on 4 vCPUs (Intel Xeon), summing to 56 s.", "BoltzTraP2, band interpolation and Boltzmann transport (12 atoms, 7 bands, 3,375 irreducible k-points): 45 s on 32 vCPUs (AMD EPYC).", "Together these used 2.2 vCPU-hours."]}}